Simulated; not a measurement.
{"material": "amorphous Ge₁₈As₅Te₄₀S₃₇", "nominal_atomic_percent": {"As": 5.0, "Ge": 18.0, "S": 37.0, "Te": 40.0}, "how_its_cells_were_made": "A learned potential (a NEP) cooled 6 melts of about 100 atoms (starting temperature 1200 K) at 0.7 K/ps, under 0.3 GPa, and another, PET-MAD, annealed them. VASP, in r²SCAN+rVV10 without spin, then relaxed each glass's atoms and volume at 0 K. The melts were cooled under a load, which was chosen to bring six trial glasses near their measured densities. So fast a quench leaves more disorder than a real glass has, and the composition may really crystallise or unmix.", "caution": "Some of these results are doubtful; see the notes after them.", "cell": "Number 1 of 6. One cell's values scatter about the glass's.", "atoms_in_the_cell": {"As": 4, "Ge": 18, "S": 37, "Te": 40}, "structure": {"method": "A learned potential's quench, last relaxed in r²SCAN+rVV10 by our DFT code.", "cubic_cell_side_angstrom": 14.587, "positions_angstrom": {"As": [[6.27, 2.69, 10.59], [5.71, 13.87, 12.36], [2.68, 7.47, 7.8], [0.98, 4.88, 1.19]], "Ge": [[12.0, 13.87, 1.44], [7.76, 11.43, 11.19], [7.56, 8.49, 3.36], [9.22, 5.38, 3.09], [5.29, 5.34, 7.99], [11.15, 2.85, 12.86], [3.65, 12.49, 0.51], [4.52, 8.87, 1.39], [0.07, 13.41, 0.25], [13.7, 7.47, 0.54], [10.39, 1.57, 9.53], [9.16, 13.91, 2.33], [13.95, 4.89, 12.7], [9.75, 11.04, 4.35], [13.64, 2.49, 10.33], [10.71, 8.48, 2.11], [10.02, 12.51, 9.81], [5.97, 0.25, 1.3]], "S": [[11.46, 14.18, 9.47], [1.84, 13.21, 1.62], [0.15, 4.43, 10.65], [5.55, 3.91, 6.3], [0.36, 3.45, 14.09], [11.53, 10.22, 3.23], [11.69, 8.35, 0.11], [5.33, 12.77, 1.92], [7.56, 9.28, 10.56], [8.56, 9.33, 5.18], [7.61, 0.87, 2.75], [8.61, 8.75, 1.41], [4.32, 8.7, 8.74], [11.72, 5.01, 12.7], [9.82, 11.9, 11.96], [5.65, 9.59, 3.24], [10.09, 13.98, 0.27], [6.04, 11.64, 12.54], [3.56, 10.36, 14.52], [3.22, 5.47, 8.8], [7.83, 12.9, 9.47], [7.27, 6.31, 3.79], [4.1, 2.47, 10.56], [13.11, 11.98, 1.06], [8.32, 11.94, 2.87], [11.96, 3.06, 8.95], [3.65, 13.84, 13.31], [13.47, 5.61, 1.72], [6.77, 4.79, 9.58], [7.09, 0.14, 13.97], [12.91, 1.58, 12.26], [9.48, 2.18, 11.49], [10.94, 6.77, 3.5], [13.58, 0.71, 0.9], [8.96, 4.84, 0.92], [11.07, 14.28, 3.45], [0.05, 6.99, 13.13]], "Te": [[14.33, 13.86, 4.56], [10.7, 12.5, 6.25], [6.63, 3.76, 13.02], [4.46, 4.2, 2.22], [2.56, 7.81, 2.8], [2.05, 12.96, 5.72], [4.84, 11.77, 7.23], [1.62, 2.09, 7.15], [8.75, 4.26, 7.21], [1.01, 3.14, 3.17], [3.76, 1.63, 1.64], [5.92, 7.74, 7.2], [4.46, 1.43, 7.93], [2.36, 9.69, 11.21], [4.64, 0.64, 5.12], [10.33, 6.44, 9.43], [13.99, 6.01, 7.25], [3.44, 4.14, 4.97], [6.54, 13.41, 5.89], [0.05, 13.14, 12.26], [0.48, 9.26, 1.84], [0.75, 8.0, 9.51], [9.83, 2.57, 0.58], [0.64, 0.68, 9.32], [11.29, 8.58, 10.95], [3.94, 13.53, 9.2], [10.91, 10.56, 8.34], [13.33, 1.47, 6.03], [8.51, 1.57, 7.72], [1.05, 11.01, 7.5], [0.0, 10.43, 12.4], [14.43, 7.49, 4.92], [13.77, 10.04, 5.78], [12.88, 3.32, 4.02], [4.03, 4.15, 13.52], [8.87, 8.33, 12.32], [5.99, 7.49, 14.33], [3.79, 6.89, 12.83], [11.39, 7.01, 7.05], [9.69, 3.35, 4.67]]}}, "density": {"method": "The volume that VASP's r²SCAN+rVV10 gave after the learned potential's quench.", "known_error": "It was about 4% under the measured density in 32 chalcogenide glasses and films.", "g_per_cm3": 4.23}, "thermal_conductivity": {"method": "Calculated by the harmonic theory of Allen and Feldman, in r²SCAN+rVV10 without spin, by our plane-wave PAW DFT code. That relaxed the cell's atoms again at its volume, to 0.003 eV/Å, and found its force constants by perturbation theory, at 300 eV and Γ. They were interpolated to 4×4×4 wavevectors, with the long-ranged forces of the Born charges. A mode's diffusivity sums its couplings to the others by the heat flux, and we gave that sum's delta function a Gaussian's standard deviation of 0.45 meV, which is four spacings of the lower half of the modes. The modes have Bose–Einstein statistics, and the structure is frozen at every temperature. Anharmonicity, the long free paths of sound waves, any electrons' heat and a film's interfaces are left out.", "known_error": "It usually reads low, and it failed its check on changes. For about 35 chalcogenide glasses and films at room temperature, it gave a median of about 0.75 of the measured value, and 0.6 to 1.15 for eight in ten. Most bulk selenides read about 0.7, as did Ge₂Sb₂Te₅, the best-measured film, while one laboratory's films and two Te-rich glasses mostly read high. It followed the changes among bulk Ge–Ga–Se glasses, but among like tellurides it did worse than assuming none. Other temperatures are unchecked, and many such glasses soften or crystallise below 600 K.", "at_300_k_w_per_m_k": 0.136, "along_x_y_and_z_at_300_k_w_per_m_k": [0.143, 0.137, 0.129], "by_temperature_w_per_m_k": {"100 K": 0.122, "150 K": 0.13, "200 K": 0.133, "250 K": 0.135, "300 K": 0.136, "400 K": 0.138, "500 K": 0.138, "600 K": 0.139}}, "dielectric_response": {"method": "Perturbation theory in r²SCAN+rVV10 by our DFT code, on one shifted k-point, with the ions' part from the harmonic modes at Γ. One soft mode can dominate that part in a cell.", "known_error": "These weren't checked against measurements, and defect levels in a quenched cell's gap can inflate them. In 99 chalcogenide cells the electronic constant was a median 6% above that of a method in VASP, and the static one 9%. In this cell, the program warned that the k-points may be too few for this response.", "electronic_dielectric_constant": 9.23, "static_dielectric_constant": 23.2, "mean_born_charges_e": {"As": 1.86, "Ge": 2.85, "S": -1.65, "Te": 0.06}}, "notes_on_the_results": {"caution": ["Some or all of this glass's cells have partly unmixed, into domains about as wide as a cell. So the values can depend on the cell's size, and needn't be a uniform glass's. "]}, "run_times": ["r²SCAN+rVV10 relaxation, perturbation theory with a field and Allen–Feldman sums in our DFT code (99 atoms): 998 s on 16 vCPUs (AMD EPYC)."]}